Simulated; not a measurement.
{"formula": "YMo2F11", "space_group": "Ibam", "property": "Bader charges", "method": {"name": "r²SCAN+U (U = 2.7 eV on Mo), with Bader's analysis of the density", "program": "our DFT code", "known_error": "In our tests on over 100 crystals, our DFT code's and VASP's mean charges of an element differed by 0.01 e in the median, and by about 0.3 e at most, in perchlorates, where our DFT code's match a calculation with all the electrons."}, "notes": ["A Bader charge is not an oxidation state: in a salt it's usually smaller, and in an alloy it also counts how the atoms share the space.", "Our own script averages the atoms' charges, and gives any maximum of the density on a bond between two like atoms of a non-metal or metalloid to those atoms.", "The remaining notes are on the crystal's structure and ground state.", "The gap in r²SCAN+U may be too narrow, but a U on Mo or W can also open a gap in a crystal that is really a metal.", "r²SCAN+U can choose the wrong magnetic order, or give one to a crystal that really has none."], "values": {"mean_charges_e": {"Y": 2.46, "Mo": 2.69, "F": -0.71}, "mean_basin_volumes_Å3": {"Y": 11.8, "Mo": 10.4, "F": 13.7}}, "structure": {"cell": {"a": 7.542, "b": 9.705, "c": 10.578}, "sites": [["Y", "4a", 0, 0, 0.25], ["Mo", "8j", 0.1392, 0.3193, 0], ["F", "4d", 0.5, 0, 0], ["F", "8j", 0.1325, 0.7164, 0], ["F", "16k", 0.0959, 0.185, 0.1395], ["F", "16k", 0.2341, 0.0708, 0.3691]], "relaxed_in": "r²SCAN+U (U = 2.7 eV on Mo)", "starting_structure": "a calculated one from the Alexandria database"}, "ground_state": {"method": "r²SCAN+U", "program": "our DFT code", "energy_above_hull_meV_per_atom": 6, "magnetic_order": "antiferromagnetic"}, "notes_on_the_results": {"notes": ["The basins leave out 5% of the cell, where the density is under 0.001 electrons per bohr³."]}, "run_times": {"this_property": ["Our DFT code, r²SCAN+U single point with Bader charges (28 atoms, 96 k-points, spin-polarised): 52 s on 16 vCPUs (AMD EPYC)."]}}